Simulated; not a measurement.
{"formula": "LaCuO3", "space_group": "P4/mbm", "property": "relaxed structure and formation energy", "method": {"name": "r²SCAN", "program": "dft", "known_error": "On oxides and halides in our tests, it missed measured formation enthalpies by 0.07 eV per atom and volumes by 1% on average. Its competing phases and elements may have used any of our builds. Put on one zero, their energies agreed within 0.13 meV per atom in nine of ten, but about one magnetic run in fifty ended in another state."}, "notes": ["A learned potential took the relaxation's first steps, and DFT finished it. No distortion of lower symmetry was looked for, except any that an order of spins or orbitals brings, so the crystal may be unstable against one.", "The hull is built from a list of measured and predicted phases of these elements, in the same method. Most of those were relaxed by a learned potential and then loosely by DFT, which in a few left the potential's cell as it was.", "In our tests the cohesive energies of 22 transition metals missed by 0.4 eV per atom on average, and a compound carries its elements' errors in proportion.", "A label such as O1 counts that element's sites, in the structure's order.", "The formation energy is relative to double hcp La, fcc Cu and O₂ molecules.", "Its gap is called direct or indirect in the zone of the magnetic cell, which is twice as large as the crystal's primitive cell and folds its bands.", "r²SCAN can choose the wrong magnetic order, or give one to a crystal that really has none."], "caution": "Some of these results are doubtful; see the notes after them.", "structure": {"cell": {"a": 5.417, "c": 3.891}, "sites": [["La", "2c", 0, 0.5, 0.5], ["Cu", "2a", 0, 0, 0], ["O", "2b", 0, 0, 0.5], ["O", "4g", 0.217, 0.717, 0]], "relaxed_in": "r²SCAN", "before_relaxation": {"source": "a calculated one from the Alexandria database", "space_group": "P4/mbm", "cell": {"a": 5.456, "c": 3.938}, "sites": [["La", "2c", 0, 0.5, 0.5], ["Cu", "2a", 0, 0, 0], ["O", "2b", 0, 0, 0.5], ["O", "4g", 0.2084, 0.7084, 0]]}}, "values": {"formation_energy_eV_per_atom": -2.252, "energy_above_hull_meV_per_atom": 14, "cohesive_energy_eV_per_atom": 5.52, "band_gap_eV": 0.29, "gap_is_direct": false, "least_direct_gap_eV": 0.93, "density_g_per_cm3": 7.29, "volume_Å3_per_atom": 11.42, "magnetic_order": "antiferromagnetic", "kind_of_order_is_decided_in_this_method": true, "net_moment_μB_per_formula_unit": 0.0, "dimensions_of_bonding": 3, "is_polar": false, "nearest_neighbours_Å": {"Cu–O": 1.93, "La–O": 2.56}, "neighbours": {"La": "12 O (4 at 2.56, 4 at 2.71 and 4 at 2.91 Å) [LaO₁₂ cuboctahedron]", "Cu": "6 O (4 at 1.93 and 2 at 1.95 Å) [CuO₆ octahedron]", "O1": "2 Cu at 1.95 Å (180° apart) and 4 La at 2.71 Å", "O2": "2 Cu at 1.93 Å (165° apart) and 4 La (2 at 2.56 and 2 at 2.91 Å)"}, "shortest_distances_of_other_pairs_Å": {"La–Cu": 3.33, "La–La": 3.83, "Cu–Cu": 3.83}, "lowest_mixture_of_other_formulas": [{"formula": "LaCu2O4", "space_group": "C2/c", "share_of_atoms": 0.7, "formation_energy_eV_per_atom": -1.852, "structure_is_from": "the Materials Project"}, {"formula": "La2O2(O2)", "space_group": "C2/m", "share_of_atoms": 0.3, "formation_energy_eV_per_atom": -3.141, "structure_is_by_analogy": true}], "energy_above_that_mixture_meV_per_atom": -13}, "measured": ["Measured on LaCuO3 (P4/mmm): volume 11.59 Å³/atom (diffraction)."], "notes_on_the_results": {"notes": ["Through its 12 O, La shares faces with 6 La and 8 Cu, and corners with 12 La. Through its 6 O, Cu shares faces with 8 La, and corners with 6 Cu (Cu–O–Cu 165 to 180°).", "The crystal lies 14 meV per atom above another structure of this formula, a measured one (COD 1551940) in space group R-3c. That structure has a formation energy of −2.266 eV per atom and 11.5 Å³ per atom, and is listed with 10 atoms in its primitive cell. On its own mesh of k-points, that structure's gap is 0.5 eV in r²SCAN (a full calculation may find another magnetic order, and a gap that differs by about 1 eV).", "Without a U, the gap in r²SCAN of a compound with moments on an open d shell can be several times too narrow."]}, "run_times": {"relaxation_and_ground_state": ["The learned potential PET-MAD, first guess at the structure, which DFT may not use (10 atoms): 14 s on 4 vCPUs (AMD EPYC).", "r²SCAN single point, 24 runs: from 4 s (10 atoms, 72 k-points, spin-polarised) to 25 s (20 atoms, 90 k-points, spin-polarised, light settings) on 4 vCPUs (AMD EPYC), summing to 4.2 min.", "r²SCAN single point (20 atoms, 245 k-points, spin-polarised): 6 s on 16 vCPUs (AMD EPYC).", "r²SCAN relaxation, 2 runs (10 atoms, 320 k-points, 6 steps): 9 to 15 s each on 4 vCPUs (AMD EPYC).", "r²SCAN relaxation, 3 runs: from 8 s (10 atoms, 784 k-points, 4 steps) to 14 s (20 atoms, 96 k-points, spin-polarised, 5 steps) on 16 vCPUs (AMD EPYC), summing to 33 s.", "r²SCAN single point with band energies, 4 runs (20 atoms, 245 k-points, spin-polarised): from 8 s (bands at 26 k-points) to 16 s (bands at 80 k-points) on 16 vCPUs (AMD EPYC), summing to 48 s.", "Together these used 42 vCPU-minutes."]}}